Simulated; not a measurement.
{"formula": "Ta2Cr4Si5", "space_group": "Ibam", "property": "electric field gradients and quadrupole couplings", "method": {"name": "r²SCAN", "program": "dft", "known_error": "In our tests on 74 crystals, none a known magnet or with a U, 83 quadrupole couplings lay typically 10% from the measured ones, but small ones can be far off, and in four salts with nearly degenerate d orbitals Fe's Mössbauer splittings were mostly 1.6 to 3 times too large."}, "notes": ["The gradients are for atoms at rest. Vzz is the tensor's principal value of largest size. A coupling is the size of eQVzz/h, for the isotope's tabulated quadrupole moment Q (Stone, IAEA, INDC(NDS)-0833, 2021). A site's number counts its element's sites in the structure's order.", "Spin–orbit coupling is left out, which can move the gradients at and beside Ta. In our tests it moved some heavy elements' by next to nothing, and Bi's in Bi₂Se₃ by over half.", "The remaining notes are on the crystal's structure and ground state.", "r²SCAN can give a metal moments that are too large, or that the real one lacks, and can choose the wrong order."], "caution": "Some of these results are doubtful; see the notes after them.", "values": {"sites": {"Ta": {"Vzz_1e21_V_per_m2": -7.96, "asymmetry": 0.44, "isotope": "181Ta", "quadrupole_coupling_size_MHz": 610, "highest_NQR_line_MHz": 128}, "Cr1": {"Vzz_1e21_V_per_m2": 2.36, "asymmetry": 0.95, "isotope": "53Cr", "quadrupole_coupling_size_MHz": 8.55, "highest_NQR_line_MHz": 4.88}, "Cr2": {"Vzz_1e21_V_per_m2": -5.54, "asymmetry": 0.46, "isotope": "53Cr", "quadrupole_coupling_size_MHz": 20.1, "highest_NQR_line_MHz": 10.4}, "Si1": {"Vzz_1e21_V_per_m2": 2.68, "asymmetry": 0.65}, "Si2": {"Vzz_1e21_V_per_m2": 4.76, "asymmetry": 0.56}, "Si3": {"Vzz_1e21_V_per_m2": 3.17, "asymmetry": 0.48}}}, "structure": {"cell": {"a": 7.481, "b": 15.765, "c": 4.84}, "sites": [["Ta", "8j", 0.1199, 0.1423, 0], ["Cr", "8g", 0, 0.3078, 0.25], ["Cr", "8j", 0.2455, 0.4389, 0], ["Si", "4a", 0, 0, 0.25], ["Si", "8j", 0.0776, 0.5644, 0], ["Si", "8j", 0.2073, 0.7876, 0]], "relaxed_in": "r²SCAN", "starting_structure": "a guess, made by putting other elements into another crystal's structure, and relaxing or resizing it with learned potentials"}, "ground_state": {"method": "r²SCAN", "program": "dft", "energy_above_hull_meV_per_atom": 0, "magnetic_order": "antiferromagnetic"}, "notes_on_the_results": {"notes": ["By Löwdin's projections, Cr1's d orbitals hold 5.34 electrons, and dxy + dx²−y² − (dxz + dyz)/2 − dz² is −0.01, with z along the axis of Vzz; Cr2's d orbitals hold 5.45 electrons, and dxy + dx²−y² − (dxz + dyz)/2 − dz² is −0.20, with z along the axis of Vzz. These counts move charge from anions to cations, so they compare only between sites with like neighbours, and to about 0.03 electron. A positive imbalance makes Vzz more positive, but uneven p orbitals, which aren't counted, often outweigh it.", "At Ta, Si1, Si2 and Si3, a coarser mesh of k-points may change the gradient by up to a quarter, or by 0.04 × 10²¹ V/m² where it is small.", "The gradients are those of the magnetic state, whose order, uneven filling of the orbitals or slight distortion can give a site a gradient or an asymmetry that the structure's symmetry forbids. Where it makes a site's atoms differ, the largest is given. Vzz runs from +2.23 to +2.36 at Cr1, from −5.54 to −4.23 at Cr2, from −7.96 to −7.50 at Ta and from +4.53 to +4.76 at Si2. An NQR line leaves out the hyperfine field of that order, which would split it.", "Where the asymmetry is near 1, Vzz's sign and axis say little.", "The remaining notes are on the crystal's structure and ground state.", "In its magnetic order, a distortion strains the crystal by up to 0.2% and shifts atoms by up to 0.04 Å, which is averaged out in the structure that is given."]}, "run_times": {"this_property": ["r²SCAN single point with electric field gradients, 2 runs (22 atoms, spin-polarised): 8.9 min (360 k-points) and 17 min (686 k-points) on 16 vCPUs (AMD EPYC).", "r²SCAN single point (22 atoms, 360 k-points, spin-polarised): 11 min on 16 vCPUs (AMD EPYC).", "Together these used 9.7 vCPU-hours."]}}